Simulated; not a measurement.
{"material": "amorphous BaO on 4H-SiC", "family": "amorphous insulators on GaN and silicon carbide", "design": {"channel": "4H-SiC", "host": "Ba", "guest": null, "share": 0.5, "nitrogen": 0}, "what": "one cell of amorphous BaO", "formula": "Ba44O44", "method": "Quenched from the melt with the learned potential PET-MAD, which also gave the vibrations, and relaxed with its cell in r²SCAN (our DFT code). The gap with vibrations is from one snapshot, so its difference from the gap at rest is noisy. A gap is at Γ. It passes over one filled level for every 20 anions, and up to as many empty ones that are spread over fewer than ten atoms. Our DFT code is version 0.2.0, and VASP is version 6.6.1, in our patched build r10. PET-MAD gives forces in two ways, as the gradient of its energy and by a quicker direct prediction, which needn't agree with it. This cell was quenched with the gradient, and the glasses in the method's own check against measurements with the direct forces. The optical permittivity is from r²SCAN in VASP.", "check_against_measurements": {"summary": "Barriers for holes were compared with 18 photoemission values from three groups, mostly of simple oxides on GaN. A change of insulator within one group's values was 0.63 eV off, against 1.03 eV for predicting no change, but among the metal oxides alone it was hardly better than predicting no change. Barriers for electrons failed the same check (1.6 eV off, no better than no change), and oxynitrides, the interface's own dipole and the other properties are unchecked.", "properties": {"barrier for holes": {"bar": "missed, with an error in a change of 0.63 eV, where 0.5 was allowed and predicting no change gives 1.03", "least_change_taken_as_resolved": "0.65 eV"}}, "failed": {"barrier for electrons": "an error in a change of 1.63 eV, against a bar of 0.50 and 1.60 for predicting no change"}}, "known_limit": "Against 12 measured cases on GaN and SiC, ten of this method's conduction edges were within about 0.8 eV, as often high as low. MgO's was about 3 eV too low, and that of an oxide of Al and Ti 1.5 eV too high. So a change in the barrier for electrons between insulators was no better than predicting none.", "caveats": ["By our own rule, a cell is partly crystallised if its cations' strongest Bragg peak is over half a perfect crystal's. Glassy ones have 0.15 to 0.4 of it, and some lie between.", "The hybrid's gaps of these glasses can miss those of real films by about 2 eV either way. Silica's is 9.9 eV against a measured 8.9 (Afanas'ev and Stesmans, 2000), and MgO's barriers on GaN are 2.3 eV for holes and 0.1 for electrons, against a measured 1.2 and 2.8 (Supardan and colleagues, 2019)."], "quench_ps": 13.8, "partly_crystallised": false, "density_g_cm3": 5.404, "optical_permittivity_zz": 3.804, "gap_ev": {"r2scan": 2.404, "hse06": 3.263, "dielectric_dependent_pbe0": 4.087, "dielectric_dependent_pbe0_with_vibrations": 3.977}, "cations": {"Ba": {"anions_around": 4.886, "median_bond_angstrom": 2.639}}, "largest_force_left_ev_angstrom": 0.057, "structure_from_learned_potential": {"lattice_angstrom": [[12.915, 0.0, 0.0], [0.0, 12.915, 0.0], [0.0, 0.0, 12.915]], "sites_fractional": [["Ba", 0.4068, 0.9984, 0.8515], ["O", 0.0718, 0.7904, 0.8125], ["Ba", 0.8071, 0.0272, 0.5545], ["Ba", 0.5482, 0.2969, 0.764], ["O", 0.0814, 0.6008, 0.3576], ["Ba", 0.3832, 0.0976, 0.2883], ["Ba", 0.9043, 0.5489, 0.4645], ["O", 0.1875, 0.3393, 0.9988], ["O", 0.2597, 0.426, 0.453], ["O", 0.7435, 0.446, 0.4063], ["O", 0.1852, 0.8707, 0.1984], ["Ba", 0.986, 0.8321, 0.5864], ["O", 0.6592, 0.718, 0.1826], ["O", 0.5492, 0.4259, 0.0981], ["O", 0.9295, 0.5138, 0.6648], ["Ba", 0.138, 0.6815, 0.19], ["O", 0.8548, 0.656, 0.8905], ["O", 0.002, 0.026, 0.6233], ["Ba", 0.2264, 0.8988, 0.3891], ["Ba", 0.5089, 0.732, 0.8797], ["Ba", 0.6344, 0.8972, 0.0898], ["Ba", 0.1066, 0.4165, 0.5965], ["Ba", 0.0404, 0.1642, 0.4756], ["Ba", 0.6626, 0.5131, 0.2294], ["O", 0.5032, 0.3765, 0.5778], ["O", 0.0024, 0.2401, 0.1444], ["O", 0.8042, 0.9794, 0.1487], ["O", 0.3026, 0.5559, 0.2143], ["Ba", 0.5456, 0.2206, 0.1037], ["Ba", 0.9154, 0.8439, 0.9174], ["O", 0.5331, 0.0291, 0.184], ["Ba", 0.1818, 0.8824, 0.9941], ["Ba", 0.6071, 0.5409, 0.5223], ["O", 0.392, 0.9186, 0.67], ["Ba", 0.4119, 0.4131, 0.3195], ["Ba", 0.1394, 0.4182, 0.2992], ["Ba", 0.7086, 0.4003, 0.9708], ["O", 0.989, 0.777, 0.0914], ["Ba", 0.696, 0.0621, 0.2995], ["Ba", 0.2543, 0.2616, 0.8257], ["O", 0.144, 0.2344, 0.6535], ["O", 0.0144, 0.3582, 0.4325], ["O", 0.3947, 0.3994, 0.8487], ["Ba", 0.0193, 0.1174, 0.8055], ["Ba", 0.9693, 0.9215, 0.2292], ["Ba", 0.0363, 0.5981, 0.8066], ["O", 0.8433, 0.4683, 0.1199], ["O", 0.9189, 0.2862, 0.8736], ["O", 0.2459, 0.0878, 0.4551], ["O", 0.204, 0.5792, 0.6768], ["O", 0.3391, 0.8135, 0.9092], ["Ba", 0.2378, 0.6324, 0.4705], ["Ba", 0.356, 0.4397, 0.0434], ["Ba", 0.2198, 0.0297, 0.6378], ["Ba", 0.7333, 0.7898, 0.3866], ["Ba", 0.5135, 0.0646, 0.5739], ["O", 0.5197, 0.5727, 0.3593], ["O", 0.9008, 0.8827, 0.4072], ["O", 0.583, 0.9052, 0.8946], ["Ba", 0.1837, 0.1807, 0.0977], ["O", 0.2014, 0.0684, 0.9161], ["O", 0.7625, 0.6746, 0.5368], ["Ba", 0.3411, 0.2614, 0.5353], ["Ba", 0.4424, 0.7036, 0.2469], ["O", 0.1652, 0.8205, 0.5548], ["O", 0.5091, 0.6621, 0.6987], ["O", 0.8321, 0.1635, 0.4284], ["Ba", 0.8423, 0.333, 0.7064], ["Ba", 0.9993, 0.3864, 0.0138], ["Ba", 0.8389, 0.1482, 0.0474], ["Ba", 0.6572, 0.2769, 0.4745], ["O", 0.3408, 0.2659, 0.1926], ["O", 0.7137, 0.2253, 0.1968], ["O", 0.6777, 0.1603, 0.6472], ["O", 0.3953, 0.159, 0.7183], ["O", 0.3709, 0.7763, 0.4075], ["O", 0.7012, 0.4355, 0.7735], ["Ba", 0.2523, 0.7671, 0.7272], ["Ba", 0.6916, 0.0583, 0.8245], ["O", 0.4932, 0.1853, 0.4125], ["Ba", 0.4971, 0.8008, 0.5555], ["Ba", 0.8653, 0.3163, 0.2831], ["Ba", 0.3894, 0.5075, 0.694], ["Ba", 0.8338, 0.6573, 0.0865], ["O", 0.6379, 0.9329, 0.4832], ["Ba", 0.7514, 0.6165, 0.732], ["O", 0.8681, 0.0284, 0.8809], ["O", 0.6508, 0.2113, 0.9357]]}, "structure_after_r2scan": {"lattice_angstrom": [[13.349, 0.532, -0.215], [0.532, 13.64, 0.182], [-0.215, 0.182, 11.409]], "sites_fractional": [["Ba", 0.4376, 0.9925, 0.9225], ["O", 0.1146, 0.8553, 0.8357], ["Ba", 0.8393, 0.0382, 0.5408], ["Ba", 0.5526, 0.2569, 0.7535], ["O", 0.038, 0.6022, 0.3317], ["Ba", 0.3634, 0.0857, 0.2577], ["Ba", 0.9076, 0.5506, 0.4927], ["O", 0.1489, 0.394, 0.9275], ["O", 0.2562, 0.4226, 0.475], ["O", 0.752, 0.4681, 0.4118], ["O", 0.1304, 0.0528, 0.2235], ["Ba", 0.0241, 0.8461, 0.638], ["O", 0.7127, 0.712, 0.1837], ["O", 0.5157, 0.4291, 0.1445], ["O", 0.9551, 0.4903, 0.7253], ["Ba", 0.1265, 0.6864, 0.1728], ["O", 0.9438, 0.6529, 0.9546], ["O", 0.0542, 0.0077, 0.5501], ["Ba", 0.1881, 0.9261, 0.3858], ["Ba", 0.5271, 0.7635, 0.8187], ["Ba", 0.6701, 0.8855, 0.0892], ["Ba", 0.1234, 0.3979, 0.6336], ["Ba", 0.069, 0.177, 0.4565], ["Ba", 0.6446, 0.5396, 0.2364], ["O", 0.5007, 0.3685, 0.5494], ["O", 0.0009, 0.3095, 0.1768], ["O", 0.8197, 0.992, 0.0485], ["O", 0.2742, 0.5526, 0.1896], ["Ba", 0.5392, 0.2357, 0.1376], ["Ba", 0.9368, 0.8458, 0.9329], ["O", 0.5204, 0.0293, 0.1276], ["Ba", 0.1982, 0.9143, 0.0322], ["Ba", 0.6207, 0.5378, 0.5673], ["O", 0.4129, 0.881, 0.7019], ["Ba", 0.4124, 0.4479, 0.3415], ["Ba", 0.1269, 0.4229, 0.2943], ["Ba", 0.6338, 0.4221, 0.9508], ["O", 0.0376, 0.8506, 0.1197], ["Ba", 0.6356, 0.0343, 0.3156], ["Ba", 0.2726, 0.2375, 0.8374], ["O", 0.1649, 0.2072, 0.6513], ["O", 0.0123, 0.3824, 0.461], ["O", 0.4203, 0.3685, 0.8518], ["Ba", 0.0323, 0.093, 0.7862], ["Ba", 0.9425, 0.9747, 0.2269], ["Ba", 0.0932, 0.5661, 0.8523], ["O", 0.7865, 0.4728, 0.0685], ["O", 0.9229, 0.2286, 0.8723], ["O", 0.312, 0.0495, 0.4679], ["O", 0.2031, 0.5847, 0.6832], ["O", 0.3809, 0.8084, 0.9733], ["Ba", 0.2033, 0.6345, 0.4657], ["Ba", 0.3259, 0.4177, 0.0434], ["Ba", 0.2537, 0.0085, 0.6691], ["Ba", 0.7175, 0.7745, 0.4093], ["Ba", 0.5106, 0.0107, 0.5867], ["O", 0.4946, 0.6113, 0.3681], ["O", 0.8057, 0.9264, 0.3642], ["O", 0.6166, 0.9137, 0.8782], ["Ba", 0.1407, 0.1975, 0.0946], ["O", 0.2132, 0.0755, 0.9185], ["O", 0.769, 0.6611, 0.5944], ["Ba", 0.3549, 0.2354, 0.5164], ["Ba", 0.3995, 0.6924, 0.1733], ["O", 0.2026, 0.8026, 0.5647], ["O", 0.4628, 0.6456, 0.6683], ["O", 0.8807, 0.2083, 0.5048], ["Ba", 0.857, 0.3268, 0.6796], ["Ba", 0.9558, 0.3862, 0.9749], ["Ba", 0.8127, 0.1826, 0.0607], ["Ba", 0.6453, 0.26, 0.4612], ["O", 0.3071, 0.2613, 0.173], ["O", 0.7112, 0.206, 0.2504], ["O", 0.6652, 0.1188, 0.6194], ["O", 0.4106, 0.1372, 0.7277], ["O", 0.2672, 0.7735, 0.2866], ["O", 0.7093, 0.4402, 0.748], ["Ba", 0.2761, 0.7508, 0.765], ["Ba", 0.7312, 0.0452, 0.8302], ["O", 0.4982, 0.1685, 0.3789], ["Ba", 0.4268, 0.7704, 0.4886], ["Ba", 0.8581, 0.3261, 0.3195], ["Ba", 0.3793, 0.4857, 0.6765], ["Ba", 0.873, 0.6157, 0.1468], ["O", 0.5624, 0.8829, 0.4329], ["Ba", 0.8078, 0.5948, 0.7973], ["O", 0.894, 0.9697, 0.751], ["O", 0.6549, 0.2325, 0.9528]]}, "run_times": ["r²SCAN and HSE06 on the channel's crystal in our DFT code (8 atoms): 8 s on 16 vCPUs (Intel Xeon).", "melt and quench of the insulator on the channel with PET-MAD, 10 runs (262 atoms): 591 to 2,908 s each on 16 vCPUs (AMD EPYC, Intel Xeon).", "r²SCAN relaxation of the stack in our DFT code, 10 runs (358 atoms): 234 to 407 s each on 16 vCPUs (AMD EPYC, Intel Xeon).", "melt, quench and vibrations of the glass with PET-MAD, on its energy's gradient, 6 runs (88 atoms): 2,094 to 2,319 s each on 4 vCPUs (AMD EPYC).", "r²SCAN relaxation of the glass in our DFT code, 6 runs (88 atoms): 248 to 737 s each on 16 vCPUs (AMD EPYC).", "levels of the glass in our DFT code, once with HSE06 and twice with dielectric-dependent PBE0, 6 runs (88 atoms): 301 to 802 s each on 16 vCPUs (AMD EPYC, Intel Xeon)."]}